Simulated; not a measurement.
{"formula": "K2ZrSi3O9", "space_group": "P6_3/m", "property": "spin–orbit splittings at the band edges", "method": {"name": "r²SCAN with spin–orbit coupling", "program": "dft", "known_error": "In our tests on 11 semiconductors with no atom heavier than tellurium, r²SCAN's split-off energies were typically 5% under the measured ones (in Carrier and Wei, arXiv:cond-mat/0403409), while its gaps are usually too narrow, and its spin splittings have had only one test against measurement (Sakano et al., arXiv:1205.3005)."}, "notes": ["The bands, and so the gap, were made self-consistent with spin–orbit coupling, with no atom moved.", "The crystal has an inversion, which with time reversal keeps every level twofold, so no band's spins are split.", "The remaining notes are on the crystal's structure and ground state.", "The gap in r²SCAN is typically 20 to 30% too narrow, by our tests."], "values": {"r²SCAN_gap_without_the_coupling_eV": 5.63, "r²SCAN_gap_with_the_coupling_eV": 5.63, "valence_top_at": "M", "conduction_bottom_at": "Γ", "valence_spin_splitting_meV": 0, "valence_spin_splitting_coefficient_α_eV_Å": 0, "conduction_spin_splitting_meV": 0, "conduction_spin_splitting_coefficient_α_eV_Å": 0}, "structure": {"cell": {"a": 6.927, "c": 10.242}, "sites": [["K", "4f", "1/3", "2/3", 0.0547], ["Zr", "2b", 0, 0, 0], ["Si", "6h", 0.3859, 0.1241, 0.25], ["O", "6h", 0.4841, 0.3949, 0.25], ["O", "12i", 0.0161, 0.7611, 0.6167]], "relaxed_in": "r²SCAN", "starting_structure": "a measured one from the Crystallography Open Database"}, "ground_state": {"method": "r²SCAN", "program": "dft", "energy_above_hull_meV_per_atom": 0, "magnetic_order": "none"}, "notes_on_the_results": {"notes": ["Without the coupling, neither edge is a threefold level that lies clear of the other bands, so no split-off energy is given."]}, "run_times": {"this_property": ["r²SCAN+SOC single point with band energies (30 atoms, 48 k-points, with a search for the band edges over many further k-points): 15 s on 16 vCPUs (AMD EPYC)."]}}